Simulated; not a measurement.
{"formula": "RhPtZn", "space_group": "Pm", "property": "relaxed structure and formation energy", "method": {"name": "r²SCAN", "program": "our DFT code", "known_error": "On alloys and other crystals with few anions or none in our tests, it missed measured formation enthalpies by 0.05 eV per atom and volumes by 1.5% on average. Its competing phases and elements may have used any of our builds. Put on one zero, their energies agreed within 0.13 meV per atom in nine of ten, but about one magnetic run in fifty ended in another state."}, "notes": ["The values with spin–orbit coupling rest on a further run, with no atom moved. All the others leave it out. In our tests on six compounds, our DFT code and VASP differed by 0.01 eV per atom on average in the coupling's effect on the formation energy.", "The hull is built from a list of measured and predicted phases of these elements, in the same method. Most of those were relaxed by a learned potential and then loosely by DFT, which in a few left the potential's cell as it was.", "In our tests the cohesive energies of 22 transition metals missed by 0.4 eV per atom on average, and a compound carries its elements' errors in proportion.", "The states at the Fermi level are averaged over about 0.1 eV.", "A label such as Rh1 counts that element's sites, in the structure's order.", "The formation energy is relative to fcc Rh, fcc Pt and hcp Zn.", "Our list of phases has no other structure of this formula, so none was compared."], "values": {"formation_energy_eV_per_atom": -0.358, "energy_above_hull_meV_per_atom": 63, "cohesive_energy_eV_per_atom": 4.56, "band_gap_eV": 0.0, "states_at_fermi_level_per_eV_per_atom": 0.61, "unenhanced_sommerfeld_coefficient_mJ_per_K2_per_mol_of_atoms": 1.43, "density_g_per_cm3": 14.31, "volume_Å3_per_atom": 14.06, "magnetic_order": "none", "formation_energy_with_spin_orbit_eV_per_atom": -0.346, "band_gap_with_spin_orbit_eV": 0.0, "states_at_fermi_level_with_spin_orbit_per_eV_per_atom": 0.62, "dimensions_of_bonding": 3, "is_polar": true, "nearest_neighbours_Å": {"Pt–Zn": 2.59, "Rh–Zn": 2.62}, "neighbours": {"Rh1": "6 Zn (2 at 2.62, 2 at 2.68 and 2 at 2.70 Å), 4 Rh (2 at 2.68 and 2 at 2.77 Å) and 2 Pt at 2.73 and 3.01 Å", "Rh2": "2 Zn at 2.65 and 2.69 Å, 6 Pt (2 at 2.68, 2 at 2.69 and 2 at 2.80 Å) and 4 Rh (2 at 2.68 and 2 at 2.77 Å) [cuboctahedron]", "Pt1": "6 Zn (2 at 2.59, 2 at 2.68 and 2 at 2.70 Å), 3 Pt at 2.77 Å and 3 Rh (2 at 2.80 and 1 at 3.01 Å)", "Pt2": "4 Zn (2 at 2.65 and 2 at 2.69 Å), 5 Rh (2 at 2.68, 2 at 2.69 and 1 at 2.73 Å) and 3 Pt at 2.77 Å [cuboctahedron]", "Zn1": "4 Pt (2 at 2.59 and 2 at 2.65 Å), 5 Rh (1 at 2.65, 2 at 2.68 and 2 at 2.70 Å) and 2 Zn at 2.77 Å", "Zn2": "3 Rh (2 at 2.62 and 1 at 2.69 Å), 6 Pt (2 at 2.68, 2 at 2.69 and 2 at 2.70 Å) and 2 Zn at 2.77 Å"}, "lowest_mixture_of_other_formulas": [{"formula": "PtZn", "space_group": "P4/mmm", "share_of_atoms": 0.667, "formation_energy_eV_per_atom": -0.632, "structure_is_from": "the Materials Project"}, {"formula": "Rh", "share_of_atoms": 0.333}], "energy_above_that_mixture_meV_per_atom": 63}, "structure": {"cell": {"a": 4.604, "b": 2.771, "c": 6.686, "beta": 98.66}, "sites": [["Rh", "1a", 0, 0, 0], ["Rh", "1b", 0.2242, 0.5, 0.331], ["Pt", "1a", 0.4638, 0, 0.681], ["Pt", "1a", 0.727, 0, 0.335], ["Zn", "1b", 0.5004, 0.5, 0.0111], ["Zn", "1b", 0.9626, 0.5, 0.665]], "relaxed_in": "r²SCAN", "before_relaxation": {"source": "a calculated one from the Alexandria database", "space_group": "Pm", "cell": {"a": 4.663, "b": 2.799, "c": 6.759, "beta": 99.43}, "sites": [["Rh", "1a", 0, 0, 0], ["Rh", "1b", 0.231, 0.5, 0.3324], ["Pt", "1a", 0.4788, 0, 0.6804], ["Pt", "1a", 0.7339, 0, 0.3353], ["Zn", "1b", 0.4998, 0.5, 0.0114], ["Zn", "1b", 0.9773, 0.5, 0.6648]]}}, "notes_on_the_results": {"notes": ["DFT reaches this structure both by itself and after a learned potential has taken the relaxation's first steps. No distortion of lower symmetry was looked for, except any that an order of spins or orbitals brings, so the crystal may be unstable against one.", "No lower state came from starting with parallel or opposed spins. The first, coarse run had moments, which died in the relaxation."]}, "run_times": {"relaxation_and_ground_state": ["The learned potential PET-MAD, first guess at the structure, which DFT may not use (6 atoms): 9 s on 4 vCPUs (AMD EPYC).", "Our DFT code, r²SCAN single point, 9 runs (6 atoms): from 8 s (396 k-points, light settings) to 40 s (396 k-points, spin-polarised, light settings) on 4 vCPUs, summing to 2.8 min.", "Our DFT code, r²SCAN single point, 4 runs (12 atoms, spin-polarised, light settings): from 8 s to 23 s (both of those: 198 k-points) on 16 vCPUs, summing to 65 s.", "Our DFT code, r²SCAN relaxation, 2 runs (6 atoms, 432 k-points, spin-polarised): 33 s (10 steps) and 46 s (9 steps) on 16 vCPUs.", "Our DFT code, r²SCAN relaxation (6 atoms, 168 k-points, 5 steps): 24 s on 4 vCPUs (AMD EPYC).", "Our DFT code, r²SCAN single point with band energies (6 atoms, 490 k-points, bands at 672 k-points): 24 s on 16 vCPUs (Intel Xeon).", "Our DFT code, r²SCAN single point with density of states (6 atoms, 252 k-points, 2,016-point k-mesh for the density of states): 9 s on 16 vCPUs (AMD EPYC).", "Our DFT code, r²SCAN+SOC single point with density of states (6 atoms, 252 k-points, 2,016-point k-mesh for the density of states): 43 s on 16 vCPUs (Intel Xeon).", "Together these used 72 vCPU-minutes."]}}